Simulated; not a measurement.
{"formula": "Nb2VB6", "space_group": "P6/mmm", "property": "plasma frequency and Fermi velocity", "method": {"name": "r²SCAN", "program": "The DFT code and BoltzTraP2 26.3.1", "known_error": "In our tests on 28 metals, its plasma frequencies missed the measured ones by 13% in the median and were mostly too high, most of all in the magnets Fe and FeSn, at 1.7 and 2.6 times the measured."}, "notes": ["BoltzTraP2 interpolated the bands from 4004 irreducible k-points. The sums over the Fermi surface are at 300 K, without spin–orbit coupling, averaged over magnetic domains. The plasma frequency is Drude's, unscreened. All electrons are taken to have one mean free path λ, which isn't calculated. Correlations that make electrons heavier are left out.", "These are the figures of the magnetic order that is given, and can change much with that order.", "The remaining notes are on the crystal's structure and ground state.", "r²SCAN can give a metal moments that are too large, or that the real one lacks, and can choose the wrong order."], "values": {"plasma_frequency_eV": 5.2, "rms_fermi_velocity_1e5_m_per_s": 5.66, "resistivity_times_mean_free_path_1e-16_ohm_m2": 10.9, "lowest_plasma_frequency_eV": 5.15, "highest_plasma_frequency_eV": 5.3, "resistivity_times_mean_free_path_along_best_axis_1e-16_ohm_m2": 10.6, "resistivity_times_mean_free_path_along_worst_axis_1e-16_ohm_m2": 11.1}, "structure": {"cell": {"a": 5.296, "c": 3.284}, "sites": [["Nb", "2c", "1/3", "2/3", 0], ["V", "1a", 0, 0, 0], ["B", "6k", 0.3284, 0, 0.5]], "relaxed_in": "r²SCAN", "starting_structure": "a calculated one from the Alexandria database"}, "ground_state": {"method": "r²SCAN", "program": "dft", "energy_above_hull_meV_per_atom": 21, "magnetic_order": "antiferromagnetic"}, "notes_on_the_results": {"notes": ["The plasma frequency is 5.15 eV in the ab plane and 5.30 along c, with a root mean square of 5.20. On their own k-mesh, these sums have 0.29 states per eV and atom at the Fermi level.", "The resistivity times λ is 11.1 × 10⁻¹⁶ Ω m² in the ab plane and 10.6 along c, with a harmonic mean of 10.9."]}, "run_times": {"this_property": ["r²SCAN single point with band energies, 14 runs (18 atoms, 750 k-points, spin-polarised): from 25 s (bands at 225 k-points) to 64 s (bands at 801 k-points) on 16 vCPUs (Intel Xeon), summing to 11 min.", "BoltzTraP2, band interpolation and Boltzmann transport, 4 runs (18 atoms, 16 bands): from 15 s (225 irreducible k-points) to 23 s (1,440 irreducible k-points) on 4 vCPUs (AMD EPYC), summing to 71 s.", "BoltzTraP2, band interpolation and Boltzmann transport (18 atoms, 16 bands, 4,004 irreducible k-points): 69 s on 32 vCPUs (AMD EPYC).", "Together these used 3.5 vCPU-hours."]}}